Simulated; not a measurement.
{"formula": "SrMg3TiN4", "space_group": "I4_1/a", "property": "point defect", "of": {"defect": "Nb on Ti's site"}, "method": {"name": "r²SCAN supercell at one k-point, searched from several starting structures in PBEsol, relaxed in VASP, given its energies by single points in our DFT code, corrected for its size, and set against HSE06's band edges", "program": "VASP 6.6.1 for the supercells' structures, with our DFT code for their energies, our DFT code for the band edges and the permittivity, and pydefect 0.10.1 for the correction", "known_error": "Twenty donors' levels were 0.15 eV from measured ones on average, but the seven deeper than 0.1 eV were 0.4 off and the worst 1.4; formation energies were 0.5 eV off for Schottky and Frenkel pairs, nearly all in halides, and a like calculation of neutral oxygen vacancies was 0.8 eV off. All those tests but the oxygen vacancies' had VASP's energies for the supercells, and not our DFT code's. The cells weren't relaxed again in our DFT code, which would usually change the energies only slightly. A capture's relaxation and emission peak are more sensitive to that."}, "notes": ["Charges from +1 to −1 were calculated, in a supercell of 72 atoms whose images lie 10.8 Å apart. There, at one mean-value k-point, away from Γ, VASP relaxed eleven defect structures with PBEsol, and then, with r²SCAN, the best at each charge that the defect held. A relaxation stops, often at its first step in the second functional, once it is predicted to gain under 4 meV more in the first or 8 meV in the second, and that gain is counted. One that runs out of steps may have up to 50 meV left. The size correction (after Kumagai and Oba) uses a static permittivity of 15 to 22 by axis.", "Where Nb has a partly filled d or f shell, its levels are less sure, since r²SCAN misplaces such a shell.", "The remaining notes are on the crystal's structure and ground state.", "The gap in r²SCAN is typically 20 to 30% too narrow, by our tests."], "caution": "Some of these results are doubtful; see the notes after them.", "values": {"host_band_gap_eV": 3.59, "stable_charges": [1, 0, -1], "transition_levels": [{"charges": "+1/0", "above_valence_band_eV": 3.02, "below_conduction_band_eV": 0.58, "kind": "electron localised at the defect"}, {"charges": "0/-1", "above_valence_band_eV": null, "below_conduction_band_eV": null}], "formation_energy_with_fermi_level_at_valence_band_top_eV": {"+1": -2.45, "0": 0.57, "-1": 4.1}, "formation_energy_with_fermi_level_in_mid_gap_eV": -0.65, "growth_for_these_energies": {"favours_the_defect": "most", "chemical_potentials_from_elements_at_0_K_eV": {"Nb": -0.82, "Ti": -2.22}, "in_equilibrium_with": ["solid Mg₃N₂ from the Materials Project", "solid SrMg₂ from the Materials Project", "solid MgNb₂N₃ from our own calculations", "solid Sr₂NbN₃ from the Materials Project"]}, "unpaired_electrons": {"+1": 0, "0": 1, "-1": 0}, "capture_of_a_carrier": {"charge_before": 0, "captures": "hole", "zero_phonon_line_eV": 3.02, "relaxation_energy_eV": 0.78, "mean_phonon_energy_meV": 71, "huang_rhys_factor": 11.0, "classical_barrier_to_nonradiative_capture_eV": 1.61, "emission_peak_if_radiative_eV": 2.24, "emission_width_at_300_K_eV": 0.59}}, "structure": {"origin_choice": 2, "cell": {"a": 11.845, "c": 13.731}, "sites": [["Sr", "16f", 0.2446, 0.0042, 0.3155], ["Mg", "16f", 0.0158, 0.4021, 0.8177], ["Mg", "16f", 0.023, 0.4083, 0.5596], ["Mg", "16f", 0.0237, 0.4078, 0.0626], ["Ti", "16f", 0.0273, 0.4205, 0.31], ["N", "16f", 0.0631, 0.0862, 0.4276], ["N", "16f", 0.0657, 0.0787, 0.1943], ["N", "16f", 0.0758, 0.0759, 0.6864], ["N", "16f", 0.0848, 0.0837, 0.9422]], "relaxed_in": "r²SCAN", "starting_structure": "a guess, made by putting other elements into another crystal's structure, and relaxing or resizing it with learned potentials"}, "ground_state": {"method": "r²SCAN", "program": "our DFT code", "energy_above_hull_meV_per_atom": 0, "magnetic_order": "none"}, "notes_on_the_results": {"notes": ["Aligned by the mean electrostatic potential, HSE06's valence-band top lies 0.51 eV below r²SCAN's, and its conduction-band bottom 0.03 eV above r²SCAN's, whose gap is 3.06 eV with the supercell's settings. Unless it is said below, a deep level stays put while those edges move, so its depth changes by that edge's shift.", "The formation energies and levels are from single points in our DFT code with r²SCAN, at the same k-point, on the structures that VASP relaxed: the perfect cell's and the defect's at charges of +1, 0 and −1, and also as the trapped electron distorts it. The elements' energies are our DFT code's too, as the chemical potentials are. The structures, the spins, the orbitals that decide which states count and the relaxation that follows a capture are VASP's. So are r²SCAN's own gap and band edges above.", "At the level (+1/0) the electron is localised on a single Nb (one with 4 N neighbours). Its energy is taken from the orbital that it fills, in the distorted cell with that orbital empty, since r²SCAN would spread it out, and moves with the conduction-band bottom from r²SCAN to HSE06. The level (0/−1) isn't settled, since if the localised electron comes out too deep, it comes out too near the conduction band. The crossing (+1/−1) doesn't depend on that, and lies 3.28 eV above the valence-band top.", "At a charge of +1, it has 4 N at 1.97 Å, where Ti had 4 N at 1.93 Å. At a charge of −1, it has 4 N at 1.93 to 1.99 Å, where Ti had 4 N at 1.93 Å. At a charge of 0 the defect has the localised electron. 73% of its orbital is on one Nb, with 6% on one N nearby. The Nb's 4 bonds to N, of 1.97 Å, lengthen by between 0.01 and 0.12 Å.", "At a charge of 0 the defect can capture a hole from the valence-band top, which frees 3.02 eV. The atoms then move, by 2.0 amu^½ Å in mass-weighted distance, and give 0.78 eV to phonons, so the emission peaks at 2.24 eV. Of that relaxation, 0.25 eV is the correction for the cell's size, mostly for the ions' polarisation beyond it. The motion and its forces are only those within the cell. By the forces that set off that motion, the phonons' mean energy is 71 meV, and so the Huang–Rhys factor is 11. That makes the band 0.55 eV wide at half its height in the cold, and 0.59 eV at 300 K. The two states' parabolas cross 1.6 eV up, which is the classical barrier to capture without light. Any error in HSE06's gap passes into these energies. Stiff modes rule the phonons' mean energy, so the Huang–Rhys factor is a lower bound. This isn't the light of a transition within Nb's own d or f shells, which wasn't calculated. In our tests in GaN, this method's emission peaks were 0.15 to 0.9 eV too low.", "These numbers aren't settled, and are only for information. Counted from the valence-band top, the runs put the level (0/−1) at 3.54 eV.", "N₂ is taken as no richer than at 1000 K and 1 bar, and all else is at 0 K. With the Fermi level less than 2.45 eV above the valence-band top its energy is below zero, so it would form until it had pushed the Fermi level back.", "The charge 0 is stable by only 0.26 eV, which is within this method's error, so it may not be stable at all. Each charge's spin was chosen at a k-point that splits degenerate levels, and in PBEsol unless another came close there, so a higher one may be the true one. Only the nearest neighbours are listed, so longer bonds may be left out. HSE06 often makes so wide a gap too narrow, by a few tenths of an eV or, in the widest, by over 2 eV, so levels may lie further from one edge or both than is given, and one just inside the true gap may be missed. The edges' error also passes into the formation energies of charged states, and of those with a shallow or localised carrier."]}, "run_times": {"this_property": ["Our DFT code, r²SCAN single point (72 atoms, 16 k-points): 14 s on 16 vCPUs (Intel Xeon).", "Our DFT code, HSE06 single point with band energies (72 atoms, 2×2×2 k-mesh, bands at 2 k-points): 4.5 min on 32 vCPUs (Intel Xeon).", "Our DFT code, r²SCAN single point with band energies (72 atoms, 3×3×3 k-mesh, bands at 4 k-points): 13 s on 16 vCPUs (AMD EPYC).", "Our DFT code, r²SCAN DFPT Γ-point phonons, permittivity and Born charges with their ground state (72 atoms, 16 k-points, further k-points of its own for the field's response): 10 min on 16 vCPUs (Intel Xeon).", "pydefect, finite-size charge corrections, 19 runs: 2 to 3 s each on 4 vCPUs, summing to 39 s.", "Our DFT code, r²SCAN single point, 5 runs (72 atoms, 1 k-point): from 23 s (charged cell) to 2.0 min (spin-polarised) on 4 vCPUs (Intel Xeon), summing to 4.6 min.", "Our DFT code, r²SCAN single point with band energies (72 atoms, 3×3×3 k-mesh, bands at 11 k-points): 2.3 min on 4 vCPUs (Intel Xeon).", "Its runs, timed or not, include those on the perfect crystal, and any on an element, but not those behind its hull of competing phases."]}}